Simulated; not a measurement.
{"formula": "Ni2P5O15", "space_group": "P2/c", "property": "lattice thermal conductivity", "of": {"temperature_K": 300}, "method": {"name": "the phonons' Boltzmann equation with three-phonon, four-phonon and isotope scattering but none by electrons or spins, and wave-like tunnelling between branches, on forces from r²SCAN+U", "program": "The DFT code, phono3py 4.13 and FourPhonon 1.3, with our own scripts for the force constants", "known_error": "In our test on six metals, against the lattice's part in published calculations that have the electrons' scattering, three came within 15% and three were about 2 to 4 times too high, and four carbides and nitrides that we checked for their high values were 4 to 9 times too high."}, "notes": ["The crystal is taken as perfectly ordered, and any mixing of its elements on one kind of site, as in a solid solution, would usually lower the conductivity, and greatly if their masses differ widely.", "The conductivity is a mean over directions, for the perfect lattice as it is at 0 K, whether or not that survives to this temperature.", "The force constants were fitted to the forces in 70 randomly displaced supercells, without the long-range forces of Born charges, which need a gap.", "The forces are those of the ferromagnetic state that was calculated, at 0 K. Heat that the spins carry is left out, and so is their scattering of phonons. That scattering would lower the lattice's part, above all where the spins are disordered.", "The strongest bonds set the cubic forces' share, which says little of a loosely held atom.", "The carriers' medians are weighted by the heat that each mode carries, and that of the free path needn't be the product of the other two. These medians follow whichever modes still carry the heat, so more scattering can raise them.", "Branches are counted from the lowest at each wavevector.", "The phonons' mesh has 105 wavevectors, and a listed mode's share of the heat is that of all its equivalent wavevectors together. The modes nearest Γ also stand for the longer waves that the mesh misses, so their shares, and those of the lowest frequencies, depend on the mesh. The four-phonon rates are sampled at random, so the lifetime and share of a mode that is scattered mostly that way can be far off.", "Tunnelling between branches is in the conductivity, and is left out of the shares of the heat and of the medians.", "An element's sites are numbered in the order in which the structure lists them.", "The heat capacity and the diffusivity too are the vibrations' alone.", "The supercells' electrons are smeared by 0.2 eV, which weakens any anomaly that comes from the Fermi surface.", "Wavevectors q are in the reciprocal axes of the conventional cell.", "The remaining notes are on the crystal's structure and ground state.", "r²SCAN+U can choose the wrong magnetic order, or give one to a crystal that really has none."], "caution": "Some of these results are doubtful; see the notes after them.", "structure": {"cell": {"a": 5.211, "b": 7.986, "c": 13.278, "beta": 106.89}, "sites": [["Ni", "4g", 0.0722, 0.2017, 0.4697], ["P", "2e", 0, 0.4263, 0.25], ["P", "4g", 0.357, 0.325, 0.894], ["P", "4g", 0.4888, 0.0148, 0.1404], ["O", "2f", 0.5, 0.0951, 0.25], ["O", "4g", 0.0705, 0.3341, 0.1641], ["O", "4g", 0.1602, 0.3024, 0.9542], ["O", "4g", 0.1953, 0.0127, 0.584], ["O", "4g", 0.2477, 0.4507, 0.7985], ["O", "4g", 0.3572, 0.1216, 0.4113], ["O", "4g", 0.3618, 0.1585, 0.8259], ["O", "4g", 0.3599, 0.3685, 0.5487]], "relaxed_in": "r²SCAN+U (U = 2.4 eV on Ni)", "starting_structure": "a calculated one from the Alexandria database"}, "values": {"conductivity_W_per_m_K": 1.8, "conductivity_by_axis_W_per_m_K": {"a": 2.0, "b": 1.3, "c": 1.9}, "principal_conductivities_W_per_m_K": [1.3, 1.9, 2.1], "isotopically_pure_conductivity_W_per_m_K": 1.8, "conductivity_in_100_nm_grains_W_per_m_K": 1.6, "conductivity_by_axis_within_one_100_nm_grain_W_per_m_K": {"a": 1.8, "b": 1.2, "c": 1.7}, "frequency_below_which_heat_is_carried_in_100_nm_grains_cm-1": {"50%": 68, "90%": 188}, "percent_of_heat_by_the_lowest_three_branches_in_100_nm_grains": 42, "lattice_thermal_diffusivity_mm2_per_s": 0.8, "isochoric_heat_capacity_MJ_per_m3_K": 2.21, "heat_carriers": {"median_free_path_nm": 8.2, "median_speed_km_per_s": 2.6, "median_lifetime_ps": 3.1, "percent_of_heat_capacity_that_carries_half_the_heat": 0.76}, "frequency_below_which_heat_is_carried_cm-1": {"50%": 62, "90%": 177}, "percent_of_heat_by_frequency_cm-1": {"0 to 50": 35, "50 to 75": 25, "75 to 100": 11, "100 to 125": 8, "125 to 150": 6, "150 to 175": 5, "175 to 200": 4, "200 to 225": 1, "225 to 250": 1, "over 250": 5}, "percent_of_heat_by_branch": {"1": 14, "2": 21, "3": 13, "4": 13, "5": 4, "6": 3, "7 to 132": 33}, "modes_that_carry_the_most_heat": [{"branch": 4, "at": "q = (0, 0, 1/3)", "equivalent_wavevectors": 2, "frequency_cm-1": 57, "speed_km_per_s": 6.0, "lifetime_ps": 6.9, "percent_of_heat": 5.5}, {"branch": 3, "at": "q = (0, 1/5, 0)", "equivalent_wavevectors": 2, "frequency_cm-1": 46, "speed_km_per_s": 5.2, "lifetime_ps": 9.0, "percent_of_heat": 4.9}, {"branch": 2, "at": "q = (0, 0, 1/3)", "equivalent_wavevectors": 2, "frequency_cm-1": 34, "speed_km_per_s": 3.9, "lifetime_ps": 10, "percent_of_heat": 3.5}, {"branch": 2, "at": "q = (1/7, 0, −1/3)", "equivalent_wavevectors": 2, "frequency_cm-1": 37, "speed_km_per_s": 3.2, "lifetime_ps": 15, "percent_of_heat": 3.5}, {"branch": 2, "at": "q = (0, 1/5, 1/3)", "equivalent_wavevectors": 4, "frequency_cm-1": 44, "speed_km_per_s": 3.4, "lifetime_ps": 7.8, "percent_of_heat": 3.3}, {"branch": 1, "at": "q = (1/7, 1/5, 0)", "equivalent_wavevectors": 4, "frequency_cm-1": 40, "speed_km_per_s": 3.1, "lifetime_ps": 9.1, "percent_of_heat": 3.3}, {"branch": 1, "at": "q = (1/7, 0, 0)", "equivalent_wavevectors": 2, "frequency_cm-1": 33, "speed_km_per_s": 3.0, "lifetime_ps": 14, "percent_of_heat": 3.0}, {"branch": 2, "at": "q = (1/7, 0, 0)", "equivalent_wavevectors": 2, "frequency_cm-1": 37, "speed_km_per_s": 4.1, "lifetime_ps": 7.7, "percent_of_heat": 2.9}], "heat_capacity_weighted_anharmonic_linewidth_percent_of_frequency": 2.9, "cubic_forces_at_classical_thermal_displacements_percent_of_harmonic": 15, "four_phonon_percent_of_heat_carrying_phonons_scattering": 25, "tunnelling_percent_of_conductivity": 28}, "ground_state": {"method": "r²SCAN+U", "program": "dft", "energy_above_hull_meV_per_atom": 70, "magnetic_order": "ferromagnetic"}, "notes_on_the_results": {"notes": ["The direction of the lowest principal value lies along b.", "In r²SCAN+U the crystal has no gap, or one of under 0.1 eV. Heat that electrons carry, which is most of a good metal's, is left out, and so is their scattering of phonons. In our test, InAs, InSb and black phosphorus, whose calculated gaps are under 0.1 eV, came within 13% of their measured conductivities. Cu, TiC and θ-TaN came within 15% of the lattice's part in published calculations that have that scattering, but W was 4 times as high. Al was about 2 to 3.5 times as high as published even without it. TiN, HfN, TaC and NbC, which were checked for their high values, were 4 to 9 times as high as published lattice parts.", "The conductivity would be 31% higher without four-phonon scattering, and unchanged in the relaxation-time approximation.", "Our own correction for the longest sound waves, which phono3py's mesh samples poorly, gives 14% of the conductivity.", "The grains' walls are taken to scatter every phonon. The conductivity in grains includes 0.50 W/(m K) of tunnelling, which was calculated again with the walls' scattering added to the modes' widths. The values by axis within one grain include tunnelling.", "Tunnelling isn't calculated again for the mean values without four-phonon scattering and with one isotope of each element, but is held at 0.50 W/(m K).", "By the fitted force constants, the lowest optical mode at Γ is 47 cm⁻¹, with 75% of its kinetic energy on O (31% on O5 and 15% on O7), 14% on P and 11% on Ni; and the lowest mode of the waves that double the cell, at q = (0, 1/2, 0), is 30 cm⁻¹, with 60% of its kinetic energy on O (16% on O6 and 14% on O7), 22% on P (11% on P3 and 10% on P2) and 17% on Ni. Under 40 cm⁻¹ the fit can be off by tens of cm⁻¹, and can hide a weak instability. A mode can be low because its atoms are heavy, so these shares needn't show which atom is held most loosely.", "A separate calculation of its harmonic spectrum, by frozen waves, found no imaginary mode at its own wavevectors.", "The remaining notes are on the crystal's structure and ground state.", "The ground state's Fermi level lies about 0.1 eV below a gap of about 3.7 eV, with 2 holes between them for every 44 atoms. A functional without exact exchange, or a high symmetry, can spread out a carrier that the real crystal traps.", "The crystal comes out as a metal with its U, which suits insulators: a U favours moments, and an order of charges or orbitals that would open a gap can be missed."]}, "run_times": {"this_property": ["Drawing of randomly displaced supercells: 5 s on 4 vCPUs (AMD EPYC).", "r²SCAN+U single point, 72 runs (spin-polarised): from 62 s (132 atoms, 10 k-points) to 26 min (220 atoms, 12 k-points) on 16 vCPUs, summing to 7.9 h.", "r²SCAN+U single point, 2 runs (220 atoms, 30 k-points, spin-polarised): 8.7 to 18 min each on 32 vCPUs (Intel Xeon).", "phono3py and FourPhonon, phonon Boltzmann transport with three-phonon scattering and randomly sampled four-phonon processes, after a fit of force constants to given forces (44 atoms, 105 three-phonon q-points): 15 min on 16 vCPUs (AMD EPYC).", "Together these used 145 vCPU-hours."]}}